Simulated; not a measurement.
{"formula": "FeSO4", "space_group": "Cmcm", "property": "Bader charges", "method": {"name": "r²SCAN+U (U = 2.5 eV on Fe), with Bader's analysis of the density", "program": "our DFT code", "known_error": "In our tests on over 100 crystals, our DFT code's and VASP's mean charges of an element differed by 0.01 e in the median, and by about 0.3 e at most, in perchlorates, where our DFT code's match a calculation with all the electrons."}, "notes": ["A Bader charge is not an oxidation state: in a salt it's usually smaller, and in an alloy it also counts how the atoms share the space.", "Our own script averages the atoms' charges, and gives any maximum of the density on a bond between two like atoms of a non-metal or metalloid to those atoms.", "The remaining notes are on the crystal's structure and ground state.", "In our tests on oxides, the gap in r²SCAN with a U missed measured ones by 0.5 eV on average, and was about as often too wide as too narrow.", "r²SCAN+U can choose the wrong magnetic order, or give one to a crystal that really has none."], "structure": {"cell": {"a": 5.274, "b": 8.015, "c": 6.606}, "sites": [["Fe", "4a", 0, 0, 0], ["S", "4c", 0, 0.349, 0.25], ["O", "8f", 0, 0.2483, 0.0651], ["O", "8g", 0.2312, 0.4571, 0.25]], "relaxed_in": "r²SCAN+U (U = 2.5 eV on Fe)", "starting_structure": "a calculated one from the Materials Project"}, "values": {"mean_charges_e": {"Fe": 1.58, "S": 4.1, "O": -1.42}, "mean_basin_volumes_Å3": {"Fe": 9.7, "S": 3.5, "O": 14.1}}, "ground_state": {"method": "r²SCAN+U", "program": "our DFT code", "energy_above_hull_meV_per_atom": 0, "magnetic_order": "antiferromagnetic"}, "run_times": {"this_property": ["Our DFT code, r²SCAN+U single point with Bader charges (24 atoms, 144 k-points, spin-polarised): 31 s on 16 vCPUs (AMD EPYC)."]}}